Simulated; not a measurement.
{"formula": "Ag6TcCl12", "space_group": "R-3", "property": "Bader charges", "method": {"name": "r²SCAN+rVV10, with Bader's analysis of the density", "program": "our DFT code", "known_error": "In our tests on over 100 crystals, our DFT code's and VASP's mean charges of an element differed by 0.01 e in the median, and by about 0.3 e at most, in perchlorates, where our DFT code's match a calculation with all the electrons."}, "notes": ["A Bader charge is not an oxidation state: in a salt it's usually smaller, and in an alloy it also counts how the atoms share the space.", "Our own script averages the atoms' charges, and gives any maximum of the density on a bond between two like atoms of a non-metal or metalloid to those atoms.", "Electrons between the atoms, as in an electride, count as an atom's unless the density has a maximum there.", "The remaining notes are on the crystal's structure and ground state.", "Without a U, r²SCAN+rVV10 can turn an insulating oxide or halide with moments into a metal.", "r²SCAN+rVV10 can give a metal moments that are too large, or that the real one lacks, and can choose the wrong order."], "structure": {"cell": {"a": 11.301, "c": 11.745}, "sites": [["Ag", "18f", 0.0237, 0.2609, 0.6327], ["Tc", "3a", 0, 0, 0], ["Cl", "18f", 0.0112, 0.1993, 0.3808], ["Cl", "18f", 0.023, 0.1798, 0.884]], "relaxed_in": "r²SCAN+rVV10", "starting_structure": "a calculated one from the Alexandria database"}, "values": {"mean_charges_e": {"Ag": 0.72, "Tc": 1.7, "Cl": -0.5}, "mean_basin_volumes_Å3": {"Ag": 18.9, "Tc": 12.3, "Cl": 25.6}}, "ground_state": {"method": "r²SCAN+rVV10", "program": "our DFT code", "energy_above_hull_meV_per_atom": 14, "magnetic_order": "antiferromagnetic"}, "run_times": {"this_property": ["Our DFT code, r²SCAN+rVV10 single point with Bader charges (38 atoms, 5×5×5 k-mesh, spin-polarised): 89 s on 16 vCPUs (Intel Xeon)."]}}